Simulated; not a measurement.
{"formula": "BaTiO3", "space_group": "P4mm", "property": "point defect", "of": {"defect": "Cr on Ba's site"}, "method": {"name": "HSE06 supercell at one k-point, with the atoms relaxed from where r²SCAN left them after a search in PBEsol, and corrected for its size, with r²SCAN's changes of energy in a larger supercell of 130 atoms", "program": "VASP 6.6.1, with our DFT code for the band gap and the permittivities, and pydefect 0.10.1 for the correction", "known_error": "Twelve levels of V to Ni in five semiconductors, none an oxide or halide, lay 0.2 eV too near the valence band on average and up to 0.75; those tests had no larger supercell and no relaxation in the hybrid. This method failed a later check on 3d metals on a host atom's site, though it would have passed without the cases in Ge. It missed 10 of 29 measured levels, and we allowed at most a fifth. With each missed one put at a band edge, it was off by 22% of the gap on average, and a guess of mid-gap by 22%. That leaves out 16 more, which it hadn't settled or hadn't been run for. Of the 14 in hosts other than Ge it missed 1, and was off by 9%, against that guess's 22%."}, "notes": ["Charges from +4 to 0 were calculated, in a supercell of 60 atoms whose images lie 9.8 Å apart. There, at one mean-value k-point, away from Γ, VASP relaxed 52 defect structures with PBEsol, and then, with r²SCAN, the best at each charge that the defect held. A relaxation stops, often at its first step in the second functional, once it is predicted to gain under 4 meV more in the first or 8 meV in the second, and that gain is counted. One that runs out of steps may have up to 50 meV left. The size correction (after Kumagai and Oba) uses a static permittivity taken as 21 to over 200 by axis. In our DFT code's perturbation theory with r²SCAN a polar vibration is imaginary, at 129i cm⁻¹, so the crystal has no static permittivity of its own, and that vibration is taken as real and very soft.", "Only the nearest neighbours are listed, so longer bonds may be left out.", "In such a compound of Ti, HSE06's gap may be too wide as well as too narrow, and the levels' depths err with it.", "The remaining notes are on the crystal's structure and ground state.", "The gap in r²SCAN is typically 20 to 30% too narrow, by our tests."], "caution": "Some of these results are doubtful; see the notes after them.", "values": {"host_band_gap_eV": 3.35, "stable_charges": [3, 1, 0], "further_charges_may_be_stable": true, "transition_levels": [{"charges": "+3/+1", "above_valence_band_eV": 1.03, "below_conduction_band_eV": 2.32}, {"charges": "+1/0", "above_valence_band_eV": 2.22, "below_conduction_band_eV": 1.13}]}, "structure": {"cell": {"a": 3.972, "c": 4.113}, "sites": [["Ba", "1a", 0, 0, 0], ["Ti", "1b", 0.5, 0.5, 0.4819], ["O", "1b", 0.5, 0.5, 0.0391], ["O", "2c", 0.5, 0, 0.5222]], "relaxed_in": "r²SCAN", "starting_structure": "a measured one from the Crystallography Open Database"}, "ground_state": {"method": "r²SCAN", "program": "our DFT code", "energy_above_hull_meV_per_atom": 0, "magnetic_order": "none"}, "notes_on_the_results": {"notes": ["By its imaginary polar vibration the perfect crystal would distort at 0 K, and these numbers are for the undistorted form.", "VASP then relaxed the perfect cell and five of the defect's structures in HSE06, on the same lattice. The perfect cell's atoms moved by up to 0.02 Å, which gained 0.09 eV, and the defect's structures were given the same moves beforehand. The valence-band top is the perfect cell's highest level, moved by r²SCAN's step from its k-point to the true top. The gap of 3.35 eV is HSE06's by our DFT code on r²SCAN's structure, plus the 0.04 eV by which relaxing widened it at the cell's k-point.", "With r²SCAN, VASP also relaxed the states that are stable or nearly so in a larger supercell, of 130 atoms whose images lie 12.6 Å apart, and corrected them likewise. That changed their energies by +0.20 eV at +4, +0.13 eV at +3, −0.14 eV at +2, −0.07 eV at +1 and −0.02 eV at 0. HSE06 wasn't run in that cell, and its energies at those charges are given the same changes. A still larger cell might move a level by up to as much again, either way.", "As the Fermi level rises through the gap, the defect's charge goes from +3 to +1, then 0. (+3/+1) lies 1.03 eV above the valence-band top and 2.32 eV below the conduction-band bottom. It takes more than one electron at once (negative U), and there the charge +2 lies 0.16 eV higher. (+1/0) lies 2.22 eV above the valence-band top and 1.13 eV below the conduction-band bottom. No negative state was found to be stable in the gap.", "Counting from the valence-band top, the study from r²SCAN's energies, in HSE06's gap of 3.31 eV on r²SCAN's structure, has (+4/+3) at 0.35 eV; (+3/+1) at 1.40 eV; (+1/0) at 2.39 eV.", "At a charge of +3, with one unpaired electron and 84% of the atoms' spin on one Cr, it has 5 O at 1.52 to 1.88 Å, where Ba had 12 O at 2.78 to 2.94 Å (of which 7 O are now 3.20 to 3.97 Å away), and lies 1.4 Å off the site, and one O atom has moved 2.8 Å towards the defect's site. At a charge of +1, with three unpaired electrons and 95% of the atoms' spin on one Cr, it has 4 O at 1.84 to 1.98 Å, where Ba had 12 O at 2.78 to 2.94 Å (of which 8 O are now 3.13 to 3.94 Å away), and lies 1.2 Å off the site. At a charge of 0, with four unpaired electrons and 97% of the atoms' spin on one Cr, it has 4 O at 2.02 Å, where Ba had 12 O at 2.78 to 2.94 Å (of which 8 O are now 3.16 to 3.97 Å away), and lies 1.3 Å off the site.", "The defect's own relaxation in HSE06 gained 0.20 eV at +4, 0.12 eV at +3, 0.05 eV at +2, 0.02 eV at +1 and 0.03 eV at 0.", "The following capture's numbers are only for information, and aren't settled, since one of its two states isn't counted as stable. At a charge of +3 the defect can capture an electron from the conduction-band bottom, which frees 2.16 eV. The atoms then rearrange, by 22.9 amu^½ Å in mass-weighted distance, and give 2.21 eV to phonons, which is more than that, so it gives off no light. Of that relaxation, 0.20 eV is the correction for the cell's size, mostly for the ions' polarisation beyond it. The motion and its forces are only those within the cell. An atom moves by 1.5 Å or more, so that distance is too long if a like site lies nearer. By the forces that set off that motion, the phonons' mean energy is 38 meV, and so the Huang–Rhys factor is 58. The two states' parabolas cross 0.00 eV up, which is the classical barrier to capture without light. Any error in HSE06's gap passes into these energies. This capture is at the level (+3/+2), 1.19 eV above the valence-band top and 2.16 eV below the conduction-band bottom. That isn't among the levels above, since the state at a charge of +2 misses being stable by 0.16 eV where it comes nearest. In that state, with two unpaired electrons and 87% of the atoms' spin on one Cr, it has 4 O at 1.83 Å, where Ba had 12 O at 2.78 to 2.94 Å (of which 8 O are now 3.09 to 3.88 Å away), and lies 1.2 Å off the site.", "At a charge of +2 and 0 at least one starting structure didn't settle, or rearranged the whole cell, and is left out. Where Cr has a partly filled d or f shell, its levels are less sure, since its starting structures and spins come from semilocal functionals, and a hybrid too can misplace such a shell. No run was made at a negative charge, since the search stops where PBEsol shows no level of the defect's own for more electrons, so such a state isn't ruled out.", "Another form of this crystal is 2 meV per atom lower, so this one may be unstable to a distortion that this supercell can't hold.", "The functionals r²SCAN, HSE06 and DD-RSH-CAM agree that this defect can turn positive (a donor level), but not on its charges: in r²SCAN it is stable at a charge of +4, +3, +1 and 0; in HSE06 and DD-RSH-CAM at +3, +1 and 0. A level counts here however deep it is, and needn't dope the crystal. Further charges may be stable in each. Of the levels that can be compared, (+3/+1) differs most: r²SCAN, HSE06 and DD-RSH-CAM put it 42%, 31% and 21% of the way up their gaps, and differ by 21% of the gap. These results aren't independent: each hybrid starts from r²SCAN's structures and spins and tries no other charge, and r²SCAN takes HSE06's band edges.", "Across a series of dopants on Ba's site in this crystal, r²SCAN, HSE06 and DD-RSH-CAM mostly agree on the trend of the levels that all three give as values. Among 9 dopants, 15 pairs of those levels have the same charges and lie at least 5% of the gap apart in some functional, and all three put 12 of these pairs in the same order. That leaves out any level that one of them doesn't settle, on which they may agree less. On whether a dopant can turn positive, negative, both or neither anywhere in the gap, they agree for 7 of the 7 whose stable charges all three give."]}, "run_times": {"this_property": ["Our DFT code, r²SCAN single point (5 atoms, 128 k-points): 5 s on 4 vCPUs (AMD EPYC).", "Our DFT code, HSE06 single point (5 atoms, 128 k-points): 11 s on 16 vCPUs (AMD EPYC).", "Our DFT code, r²SCAN single point with band energies (5 atoms, 250 k-points, bands at 4 k-points): 5 s on 4 vCPUs (AMD EPYC).", "Our DFT code, r²SCAN DFPT Γ-point phonons, permittivity and Born charges with their ground state (5 atoms, 250 k-points, further k-points of its own for the field's response): 31 s on 4 vCPUs (Intel Xeon).", "pydefect, finite-size charge corrections, 40 runs: 2 to 5 s each on 4 vCPUs, summing to 2.0 min.", "Its runs, timed or not, include those on the perfect crystal, and the semilocal search for the defect's structures."]}}